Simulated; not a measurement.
{"formula": "CdGaAsS", "space_group": "R3m", "property": "point defect", "of": {"defect": "O on As's site"}, "method": {"name": "r²SCAN supercell at one k-point, searched from several starting structures in PBEsol, corrected for its size, and set against HSE06's band edges", "program": "VASP 6.6.1, with our DFT code for the band edges and the permittivity, and pydefect 0.10.1 for the correction"}, "notes": ["Charges from +1 to −3 were calculated, in a supercell of 48 atoms whose images lie 10.8 Å apart. There, at one mean-value k-point, away from Γ, VASP relaxed 19 defect structures with PBEsol, and then, with r²SCAN, the best at each charge that the defect held. A relaxation stops, often at its first step in the second functional, once it is predicted to gain under 4 meV more in the first or 8 meV in the second, and that gain is counted. One that runs out of steps may have up to 50 meV left. The size correction (after Kumagai and Oba) uses a static permittivity of 11.3 to 11.7 by axis.", "O₂ is taken as no richer than at 1000 K and 1 bar, and all else is at 0 K.", "Only the nearest neighbours are listed, so longer bonds may be left out."], "caution": "Some of these results are doubtful; see the notes after them.", "values": {"host_band_gap_eV": 1.39, "stable_charges": [1, -1], "transition_levels": [{"charges": "+1/-1", "above_valence_band_eV": 1.17, "below_conduction_band_eV": 0.22}], "formation_energy_with_fermi_level_at_valence_band_top_eV": {"+1": 1.41, "-1": 3.75}, "formation_energy_with_fermi_level_in_mid_gap_eV": 2.1, "growth_for_these_energies": {"favours_the_defect": "most", "chemical_potentials_from_elements_at_0_K_eV": {"O": -3.36, "As": -0.73}, "in_equilibrium_with": ["the phases into which the crystal would decompose, in its place", "solid GaAs from the Materials Project", "solid GaO from our own calculations"]}}, "structure": {"cell": {"a": 4.05, "c": 20.212}, "sites": [["Cd", "3a", 0, 0, 0], ["Ga", "3a", 0, 0, 0.4996], ["As", "3a", 0, 0, 0.8709], ["S", "3a", 0, 0, 0.3844]], "relaxed_in": "r²SCAN", "starting_structure": "a calculated one, made by putting other elements into a structure from the Materials Project or the Crystallography Open Database and relaxing it with the learned potential PET-OMat"}, "ground_state": {"method": "r²SCAN", "program": "our DFT code", "energy_above_hull_meV_per_atom": 12, "magnetic_order": "none"}, "notes_on_the_results": {"notes": ["Aligned by the mean electrostatic potential, HSE06's valence-band top lies 0.21 eV below r²SCAN's, and its conduction-band bottom 0.19 eV above r²SCAN's, whose gap is 0.99 eV with the supercell's settings. Unless it is said below, a deep level stays put while those edges move, so its depth changes by that edge's shift.", "The level (+1/−1) takes more than one electron at once (negative U), and there the charge 0 lies 0.21 eV higher by a hydrogen-like estimate.", "At a charge of +1, it has 3 Ga at 2.03 Å, where As had 3 Ga at 2.46 Å and 1 Cd at 2.61 Å (of which 1 Cd is now 3.89 Å away), and lies 0.5 Å off the site, and one Cd atom has moved 0.8 Å away from the defect's site. At a charge of −1, it has 2 Ga at 1.87 Å and 1 Cd at 2.68 Å, where As had 3 Ga at 2.46 Å and 1 Cd at 2.61 Å (of which 1 Ga is now 2.92 Å away), and lies 0.8 Å off the site, and one Cd atom has moved 0.8 Å towards the defect's site.", "These energies put the crystal 12 meV per atom above its competing phases of other formulas, which is within the functional's error, so it is taken as level with them, which narrows the chemical potentials' range or fixes them.", "With the Fermi level at the valence-band top, the formation energy is 6.27 eV at a charge of −2 and 8.08 eV at −3. By these runs those charges are never stable, and in a larger cell the defect may not keep them.", "The remaining notes are on the crystal's structure and ground state.", "At its size, the gap in r²SCAN is typically 20 to 40% too narrow, by our tests, and can be under half the real one."], "on_the_method": {"known_error": "Twenty donors' levels were 0.15 eV from measured ones on average, but the seven deeper than 0.1 eV were 0.4 off and the worst 1.4; formation energies were 0.5 eV off for Schottky and Frenkel pairs, nearly all in halides, and a like calculation of neutral oxygen vacancies was 0.8 eV off."}}, "run_times": {"this_property": ["Our DFT code, r²SCAN single point (4 atoms, 108 k-points): 4 s on 4 vCPUs (AMD EPYC 9R45).", "Our DFT code, HSE06 single point with band energies (4 atoms, 196 k-points, bands at 2 k-points): 58 s on 16 vCPUs (Intel Xeon).", "Our DFT code, r²SCAN single point with band energies (4 atoms, 196 k-points, bands at 4 k-points): 4 s on 4 vCPUs (AMD EPYC).", "Our DFT code, r²SCAN DFPT Γ-point phonons, permittivity and Born charges with their ground state (4 atoms, 256 k-points, further k-points of its own for the field's response): 25 s on 16 vCPUs (AMD EPYC).", "pydefect, finite-size charge corrections, 20 runs: 1 to 3 s each on 4 vCPUs, summing to 38 s.", "Its runs, timed or not, include those on the perfect crystal, and any on an element, but not those behind its hull of competing phases."]}}